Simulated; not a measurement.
{"formula": "Ta3B2P", "space_group": "P6_3/mmc", "property": "Bader charges", "method": {"name": "r²SCAN, with Bader's analysis of the density", "program": "our DFT code", "known_error": "In our tests on over 100 crystals, our DFT code's and VASP's mean charges of an element differed by 0.01 e in the median, and by about 0.3 e at most, in perchlorates, where our DFT code's match a calculation with all the electrons."}, "notes": ["A Bader charge is not an oxidation state: in a salt it's usually smaller, and in an alloy it also counts how the atoms share the space.", "Our own script averages the atoms' charges, and gives any maximum of the density on a bond between two like atoms of a non-metal or metalloid to those atoms.", "Electrons between the atoms, as in an electride, count as an atom's unless the density has a maximum there.", "The values leave out spin–orbit coupling."], "values": {"mean_charges_e": {"Ta": 1.55, "B": -1.67, "P": -1.31}, "mean_basin_volumes_Å3": {"Ta": 12.4, "B": 12.2, "P": 18.2}}, "structure": {"cell": {"a": 3.317, "c": 16.78}, "sites": [["Ta", "2a", 0, 0, 0], ["Ta", "4f", "1/3", "2/3", 0.1486], ["B", "4f", "1/3", "2/3", 0.5777], ["P", "2b", 0, 0, 0.25]], "relaxed_in": "r²SCAN", "starting_structure": "a calculated one from the Open Quantum Materials Database"}, "ground_state": {"method": "r²SCAN", "program": "our DFT code", "energy_above_hull_meV_per_atom": 80, "magnetic_order": "none"}, "run_times": {"this_property": ["Our DFT code, r²SCAN single point with Bader charges (12 atoms, 675 k-points): 17 s on 4 vCPUs (AMD EPYC)."]}}